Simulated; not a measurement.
{"formula": "Ba4AgTa3O12", "space_group": "Im-3m", "property": "spin–orbit splittings at the band edges", "method": {"name": "r²SCAN with spin–orbit coupling", "program": "dft", "known_error": "In our tests on 11 semiconductors with no atom heavier than tellurium, r²SCAN's split-off energies were typically 5% under the measured ones (in Carrier and Wei, arXiv:cond-mat/0403409), while its gaps are usually too narrow, and its spin splittings have had only one test against measurement (Sakano et al., arXiv:1205.3005)."}, "notes": ["The bands, and so the gap, were made self-consistent with spin–orbit coupling, with no atom moved.", "The crystal has an inversion, which with time reversal keeps every level twofold, so no band's spins are split.", "The remaining notes are on the crystal's structure and ground state.", "r²SCAN puts Cu's and Ag's filled d levels too high, so such a compound's gap is typically 0.8 to 1.5 eV too narrow, and can close.", "With spin–orbit coupling a gap in r²SCAN is usually too narrow, so it needn't be nearer the real one than the gap without."], "values": {"r²SCAN_gap_without_the_coupling_eV": 1.18, "r²SCAN_gap_with_the_coupling_eV": 1.06, "valence_top_at": "N", "conduction_bottom_at": "Γ", "valence_spin_splitting_meV": 0, "valence_spin_splitting_coefficient_α_eV_Å": 0, "conduction_split_off_energy_eV": 0.3, "conduction_spin_splitting_meV": 0, "conduction_spin_splitting_coefficient_α_eV_Å": 0}, "structure": {"cell": {"a": 8.354}, "sites": [["Ag", "2a", 0, 0, 0], ["Ba", "8c", 0.25, 0.25, 0.25], ["Ta", "6b", 0, 0.5, 0.5], ["O", "12d", 0.25, 0, 0.5], ["O", "12e", 0.275, 0, 0]], "relaxed_in": "r²SCAN", "starting_structure": "a calculated one from the Alexandria database"}, "ground_state": {"method": "r²SCAN", "program": "dft", "energy_above_hull_meV_per_atom": 82, "magnetic_order": "none"}, "notes_on_the_results": {"notes": ["Without the coupling, the conduction edge at Γ is a threefold level. With it, the edge there is fourfold, counting spins, and a twofold level lies 300 meV higher, which is the split-off energy.", "Without the coupling, the valence edge isn't a threefold level that lies clear of the other bands, so it gets no split-off energy."]}, "run_times": {"this_property": ["r²SCAN+SOC single point with band energies (20 atoms, 32 k-points, with a search for the band edges over many further k-points): 11 s on 16 vCPUs (AMD EPYC)."]}}